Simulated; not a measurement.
{"material": "amorphous SiO₂/largely crystalline HfO₂ with an oxide layer of 75% Ge and 25% Al", "family": "dipole layers between amorphous silica and largely crystalline hafnia", "design": {"dopant": "Ge", "codopant": "Al", "share": 25}, "added_cations_1e14_per_cm2": {"Al": 1.81, "Ge": 5.44}, "method": "Learned potentials made this structure. NEP89 quenched the two films, and PET-MAD relaxed them, and then, with every mass set to 25 u, melted the middle of the stack at 5000 K, held it at 3200 K for 4.5 ps, cooled it to 1400 K in 9 ps and then to 100 K, and relaxed it. r²SCAN at 500 eV (PAW, Γ point, dipole correction) then relaxed it for up to 12 steps, towards 0.12 eV/Å. Atoms tagged 0 stayed where the potentials put them, and those tagged 2 moved as one body. The undoped stacks' and crystalline oxides' values were calculated beforehand in the DFT code, with the same PAW files. A threshold shift is the vacuum step of a blank, which is the same stack with a layer of HfO₂, less this stack's.", "check_against_measurements": "This method missed its check: for six elements, differences between mean shifts were 0.32 V off, where 0.25 was allowed and predicting no change gives 0.44. That supports a large change's direction, and not its size. The other quantities are unchecked. Measured with Al alone, in other stacks: +40 mV for each 10¹⁴/cm² (Suarez-Segovia et al., IEEE Electron Device Letters), and +0.12 V for 0.56 nm of its oxide (Zheng et al., IEEE Transactions on Electron Devices, 2022). No measured shift was compared for Ge.", "limits": "There is no silicon channel, gate metal or fixed charge, and the layer was put at the interface by hand. The potentials have no explicit long-range electrostatics. PET-MAD's energies favour large dipoles more than r²SCAN's do, so it probably exaggerates differences between layers. The slab's free faces can set its gap. The melt's height is fixed by an assumed volume for each oxide, which the added thickness mostly repeats.", "note": "This is one small glass. Its step scatters from glass to glass by 0.6 to 1.2 V, depending on the layer, so only the mean of many is a prediction. A state's shares are as the DFT code divides it among the atoms, and another division would give other shares.", "zero_of_the_shifts": "The blank only adds HfO₂ to HfO₂, which should shift nothing, yet its vacuum step lies 0.26 ± 0.05 V from that of the stack with no layer, for an unknown cause. So the zero of these shifts is unsure by about that much, and those from the blank were mostly more negative than the measured ones.", "threshold_shift_of_all_cells_V": {"mean": 0.017, "standard_error": 0.077, "cells": 126, "mean_from_the_stack_with_no_layer": 0.277}, "r2SCAN": {"vacuum_step_hafnia_less_silica_eV": -1.217, "slab_gap_eV": 4.202, "highest_filled_state_shares": {"O": 0.95, "Si": 0.0, "Hf": 0.03, "Ge": 0.01, "Al": 0.01}, "lowest_empty_state_shares": {"O": 0.44, "Si": 0.0, "Hf": 0.54, "Ge": 0.01, "Al": 0.0}, "threshold_shift_V": 0.42, "largest_force_left_eV_per_angstrom": 0.807, "dopants": {"Al": {"effective_coordination_number": 4.36, "oxygen_bond_angstrom": 1.787, "share_of_its_oxygens_on_Si": 0.38, "share_of_its_oxygens_on_Hf": 0.62}, "Ge": {"effective_coordination_number": 3.94, "oxygen_bond_angstrom": 1.747, "share_of_its_oxygens_on_Si": 0.25, "share_of_its_oxygens_on_Hf": 0.5}}, "Si_O_Si_bridges": 43, "oxygens_on_one_Si": 10, "O_O_bonds": 0}, "structure_from_the_learned_potentials": {"cell_angstrom": [10.5, 10.5, 29.0], "elements": "O Si O O Si O O O Si O O O Si Si O O Si O O Si Si Si O O O O O O O Si Si O O Si O Si Si O Si O O O O O O O Si O O Si O Si O Si O Si O O O Si O O O Si O O Si Si O O O O O O Hf O O Hf O Hf O Hf O O Hf O O O O O O Hf O O Hf Hf O O Hf O Hf O O O O O O Hf Hf Hf O Hf O Hf Hf O Hf O O O O Hf O O O Hf Hf O O Hf O O O Hf O O Hf O O O Hf O O O O O Ge O Ge O O Ge O O O O O O Al Ge Ge O Ge Al O O O", "tags": "11101001111001111000000001101101110011010000100011111010011010010000101122212222121121212211212111112211211111222112112211221221122212111222122111111111111111111111111", "positions_angstrom": [[0.533, 8.173, 12.437], [9.515, 7.99, 11.898], [5.956, 6.134, 9.159], [5.727, 4.44, 7.377], [5.475, 7.579, 14.308], [9.86, 3.636, 5.978], [4.069, 10.345, 7.716], [7.198, 7.917, 10.425], [1.097, 0.853, 13.861], [6.883, 3.83, 9.739], [5.694, 7.689, 12.692], [3.89, 1.062, 5.374], [5.192, 7.603, 6.162], [6.014, 1.025, 11.03], [0.692, 4.928, 10.019], [3.227, 5.752, 9.209], [1.621, 6.048, 9.301], [2.062, 2.992, 5.726], [9.553, 6.292, 6.136], [6.739, 4.906, 8.535], [4.602, 10.347, 6.171], [10.162, 10.208, 6.603], [0.714, 2.523, 7.914], [4.682, 3.587, 5.289], [3.867, 2.398, 7.632], [8.543, 8.406, 13.121], [1.95, 1.138, 12.494], [0.279, 1.008, 5.806], [8.9, 2.276, 9.087], [8.362, 8.539, 9.446], [3.622, 2.554, 6.012], [1.498, 7.374, 10.172], [3.4, 3.068, 13.872], [5.818, 8.342, 11.194], [6.201, 0.14, 6.338], [4.479, 6.776, 9.005], [1.801, 8.326, 11.413], [0.559, 1.482, 10.353], [4.22, 1.172, 8.658], [3.13, 1.311, 9.89], [7.399, 4.626, 5.401], [4.439, 8.884, 5.464], [8.222, 4.952, 7.848], [5.248, 6.187, 5.367], [5.614, 1.24, 9.459], [1.017, 6.368, 7.843], [5.783, 4.693, 5.785], [9.318, 7.638, 8.471], [9.39, 6.431, 11.426], [10.168, 5.004, 11.3], [1.936, 9.751, 10.72], [1.942, 0.83, 10.878], [10.274, 0.006, 13.603], [8.778, 4.847, 6.302], [5.884, 9.958, 11.389], [7.301, 9.563, 6.841], [8.658, 9.953, 6.062], [0.679, 2.285, 14.536], [2.981, 7.953, 12.392], [10.303, 7.266, 7.227], [7.492, 1.676, 11.186], [10.142, 0.188, 8.158], [4.367, 7.405, 7.532], [8.085, 2.918, 10.319], [7.586, 9.566, 8.444], [0.325, 8.695, 6.573], [10.347, 1.604, 8.925], [0.586, 2.57, 6.298], [9.064, 3.834, 11.207], [6.732, 8.081, 6.439], [9.38, 9.02, 10.622], [4.586, 7.91, 10.192], [8.86, 9.471, 21.696], [5.361, 6.748, 21.895], [1.862, 8.222, 23.281], [9.121, 6.686, 18.108], [3.603, 1.827, 23.705], [0.108, 0.386, 22.175], [5.354, 4.219, 21.699], [0.108, 5.635, 22.182], [3.546, 9.743, 17.213], [5.363, 8.222, 23.286], [4.498, 2.828, 18.504], [3.598, 0.134, 19.961], [7.109, 0.384, 22.182], [5.068, 0.668, 14.624], [7.107, 1.824, 23.71], [7.32, 6.172, 20.085], [0.111, 9.518, 23.648], [1.859, 6.748, 21.893], [6.422, 8.585, 15.141], [10.186, 6.721, 16.267], [1.857, 1.498, 21.889], [7.372, 3.296, 19.685], [8.855, 2.971, 23.286], [1.586, 4.118, 14.107], [2.116, 1.962, 17.124], [6.76, 5.117, 17.751], [8.642, 4.754, 19.221], [3.446, 4.243, 16.172], [1.855, 2.97, 23.282], [7.114, 9.518, 23.658], [3.022, 5.571, 13.874], [0.438, 4.718, 15.577], [3.61, 7.078, 23.705], [1.054, 9.878, 17.701], [1.525, 7.414, 15.283], [5.469, 6.33, 18.93], [9.917, 2.928, 16.23], [7.118, 4.826, 15.804], [0.107, 1.823, 23.706], [3.609, 5.635, 22.18], [8.86, 6.749, 21.894], [1.909, 9.467, 19.652], [1.802, 6.036, 19.429], [8.858, 1.501, 21.893], [2.943, 7.69, 16.855], [3.829, 5.69, 20.028], [3.613, 9.52, 23.657], [0.112, 7.076, 23.709], [1.342, 6.618, 17.583], [8.993, 7.785, 19.751], [5.366, 9.469, 21.7], [5.359, 1.497, 21.896], [0.424, 8.05, 19.91], [8.862, 8.222, 23.283], [7.108, 5.634, 22.183], [10.4, 5.54, 20.108], [0.285, 0.38, 19.938], [3.608, 0.384, 22.179], [7.098, 4.266, 23.66], [1.865, 9.469, 21.696], [2.03, 0.077, 14.97], [5.355, 2.972, 23.285], [6.452, 0.732, 19.88], [5.944, 8.225, 19.028], [5.69, 2.589, 20.027], [8.849, 4.221, 21.702], [7.112, 7.074, 23.711], [1.855, 4.219, 21.699], [5.28, 10.011, 18.817], [0.1, 4.266, 23.656], [3.604, 4.269, 23.657], [5.639, 5.989, 14.748], [2.007, 4.223, 18.654], [0.562, 4.719, 12.604], [9.934, 0.089, 18.409], [8.694, 9.444, 18.724], [9.078, 9.489, 14.413], [5.075, 1.87, 12.054], [2.926, 7.909, 19.007], [6.366, 10.323, 15.487], [8.166, 3.193, 15.562], [7.91, 0.248, 14.798], [9.634, 8.59, 15.77], [4.43, 6.55, 17.258], [8.543, 6.007, 15.395], [3.974, 7.945, 14.868], [4.317, 4.652, 14.683], [4.907, 2.166, 13.755], [3.084, 3.395, 17.63], [9.65, 1.196, 17.169], [2.248, 0.299, 16.674], [2.615, 7.293, 13.928], [9.684, 3.937, 17.85], [5.747, 3.551, 14.511], [6.133, 0.145, 17.153]]}, "structure_after_r2SCAN": {"cell_angstrom": [10.5, 10.5, 29.0], "elements": "O Si O O Si O O O Si O O O Si Si O O Si O O Si Si Si O O O O O O O Si Si O O Si O Si Si O Si O O O O O O O Si O O Si O Si O Si O Si O O O Si O O O Si O O Si Si O O O O O O Hf O O Hf O Hf O Hf O O Hf O O O O O O Hf O O Hf Hf O O Hf O Hf O O O O O O Hf Hf Hf O Hf O Hf Hf O Hf O O O O Hf O O O Hf Hf O O Hf O O O Hf O O Hf O O O Hf O O O O O Ge O Ge O O Ge O O O O O O Al Ge Ge O Ge Al O O O", "tags": "11101001111001111000000001101101110011010000100011111010011010010000101122212222121121212211212111112211211111222112112211221221122212111222122111111111111111111111111", "positions_angstrom": [[0.636, 8.027, 12.372], [9.608, 7.973, 11.88], [5.948, 6.127, 9.152], [5.727, 4.44, 7.377], [5.911, 7.719, 14.257], [9.86, 3.636, 5.978], [4.069, 10.345, 7.716], [7.259, 7.886, 10.371], [1.382, 1.007, 13.886], [6.932, 3.876, 9.774], [5.917, 7.778, 12.634], [3.89, 1.062, 5.374], [5.192, 7.603, 6.162], [6.051, 1.048, 10.945], [0.702, 5.059, 10.018], [3.236, 5.756, 9.229], [1.65, 6.143, 9.3], [2.062, 2.992, 5.726], [9.553, 6.292, 6.136], [6.739, 4.906, 8.535], [4.602, 10.347, 6.171], [10.162, 10.208, 6.603], [0.714, 2.523, 7.914], [4.682, 3.587, 5.289], [3.867, 2.398, 7.632], [8.755, 8.493, 13.148], [2.082, 1.499, 12.469], [0.279, 1.008, 5.806], [8.909, 2.287, 9.101], [8.401, 8.556, 9.435], [3.622, 2.554, 6.012], [1.634, 7.55, 10.062], [3.847, 3.137, 14.098], [5.901, 8.369, 11.121], [6.201, 0.14, 6.338], [4.479, 6.776, 9.005], [1.907, 8.338, 11.435], [0.582, 1.483, 10.343], [4.22, 1.172, 8.658], [3.15, 1.31, 9.872], [7.399, 4.626, 5.401], [4.439, 8.884, 5.464], [8.222, 4.952, 7.848], [5.248, 6.187, 5.367], [5.649, 1.274, 9.385], [1.017, 6.368, 7.843], [5.783, 4.693, 5.785], [9.318, 7.638, 8.471], [9.38, 6.409, 11.476], [10.232, 5.029, 11.328], [1.979, 9.861, 10.989], [1.989, 0.939, 10.918], [10.724, -0.029, 13.59], [8.778, 4.847, 6.302], [5.978, 9.978, 11.267], [7.301, 9.563, 6.841], [8.658, 9.953, 6.062], [0.902, 2.425, 14.546], [3.136, 7.916, 12.36], [10.303, 7.266, 7.227], [7.508, 1.722, 11.195], [10.142, 0.188, 8.158], [4.367, 7.405, 7.532], [8.132, 2.957, 10.345], [7.586, 9.566, 8.444], [0.325, 8.695, 6.573], [10.347, 1.604, 8.925], [0.586, 2.57, 6.298], [9.161, 3.823, 11.233], [6.732, 8.081, 6.439], [9.433, 9.008, 10.612], [4.637, 7.934, 10.166], [9.727, 9.918, 21.661], [6.227, 7.196, 21.86], [2.728, 8.67, 23.246], [9.808, 7.118, 18.183], [4.469, 2.274, 23.67], [0.974, 0.833, 22.14], [6.22, 4.666, 21.664], [0.974, 6.082, 22.147], [4.19, 9.93, 17.047], [6.229, 8.669, 23.251], [5.474, 2.755, 18.539], [4.4, 0.379, 19.908], [7.975, 0.832, 22.147], [5.592, 0.85, 14.571], [7.973, 2.271, 23.675], [8.123, 6.537, 20.083], [0.977, 9.965, 23.613], [2.725, 7.195, 21.858], [6.82, 8.767, 15.081], [10.769, 6.732, 16.345], [2.724, 1.946, 21.854], [8.431, 3.603, 19.582], [9.721, 3.418, 23.251], [1.997, 4.112, 13.894], [3.183, 2.246, 16.851], [7.325, 5.401, 17.896], [9.55, 5.221, 19.261], [5.147, 4.24, 16.211], [2.722, 3.417, 23.248], [7.98, 9.965, 23.624], [3.481, 5.593, 13.903], [1.094, 4.901, 15.372], [4.477, 7.526, 23.67], [1.759, 10.341, 17.676], [1.999, 7.586, 15.312], [6.247, 6.785, 18.911], [10.225, 3.408, 16.148], [7.43, 4.971, 15.944], [0.974, 2.271, 23.671], [4.475, 6.082, 22.145], [9.726, 7.196, 21.859], [2.644, 9.774, 19.618], [2.725, 6.116, 19.303], [9.724, 1.948, 21.858], [3.541, 7.944, 16.804], [4.712, 6.054, 20.026], [4.479, 9.968, 23.622], [0.978, 7.523, 23.674], [2.026, 6.748, 17.567], [9.615, 8.37, 19.706], [6.232, 9.916, 21.665], [6.225, 1.944, 21.861], [1.01, 8.604, 19.94], [9.728, 8.669, 23.248], [7.974, 6.081, 22.148], [11.366, 5.824, 20.066], [1.141, 0.867, 19.94], [4.474, 0.832, 22.144], [7.965, 4.714, 23.625], [2.731, 9.917, 21.661], [2.458, 0.306, 14.892], [6.221, 3.42, 23.25], [7.398, 1.148, 19.937], [6.869, 8.667, 19.05], [6.707, 3.06, 20.004], [9.716, 4.668, 21.667], [7.979, 7.522, 23.676], [2.722, 4.666, 21.664], [6.164, 10.468, 18.912], [0.967, 4.714, 23.621], [4.47, 4.717, 23.622], [6.162, 6.15, 14.666], [3.199, 4.442, 18.406], [0.76, 4.757, 12.545], [10.748, 0.626, 18.436], [9.451, 10.021, 18.637], [9.504, 9.485, 14.41], [5.045, 1.822, 11.953], [3.518, 8.137, 18.974], [6.872, 10.505, 15.444], [8.308, 3.23, 15.902], [8.464, 0.336, 14.836], [10.044, 8.539, 15.729], [5.113, 6.945, 17.275], [9.123, 5.831, 15.559], [4.407, 8.032, 14.81], [4.922, 4.728, 14.525], [5.333, 2.281, 13.614], [4.27, 3.466, 17.493], [10.505, 1.855, 17.294], [2.988, 0.575, 16.529], [3.031, 7.317, 13.955], [10.467, 4.657, 17.638], [6.292, 3.732, 13.863], [6.744, 0.413, 17.098]]}, "run_times": ["melt and quench of 2 cells with the learned potential PET-MAD, 64 runs (167 atoms): 1,915 to 5,042 s each on 4 vCPUs (AMD EPYC, Intel Xeon).", "r²SCAN relaxation, 128 runs (167 atoms): 102 to 1,306 s each on 16 vCPUs (AMD EPYC, Intel Xeon).", "HSE06 single point, 4 runs (167 atoms): 376 to 426 s each on 16 vCPUs (AMD EPYC)."]}